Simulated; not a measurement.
{"material": "amorphous SiO₂/largely crystalline HfO₂ with an oxide layer of 50% Ag and 50% Ge", "family": "dipole layers between amorphous silica and largely crystalline hafnia", "design": {"dopant": "Ag", "codopant": "Ge", "share": 50}, "added_cations_1e14_per_cm2": {"Ag": 3.63, "Ge": 3.63}, "method": "Learned potentials made this structure. NEP89 quenched the two films, and PET-MAD relaxed them, and then, with every mass set to 25 u, melted the middle of the stack at 5000 K, held it at 3200 K for 4.5 ps, cooled it to 1400 K in 9 ps and then to 100 K, and relaxed it. r²SCAN at 500 eV (PAW, Γ point, dipole correction) then relaxed it for up to 12 steps, towards 0.12 eV/Å. Atoms tagged 0 stayed where the potentials put them, and those tagged 2 moved as one body. The undoped stacks' and crystalline oxides' values were calculated beforehand in the DFT code, with the same PAW files. A threshold shift is the vacuum step of a blank, which is the same stack with a layer of HfO₂, less this stack's.", "check_against_measurements": "This method missed its check: for six elements, differences between mean shifts were 0.32 V off, where 0.25 was allowed and predicting no change gives 0.44. That supports a large change's direction, and not its size. The other quantities are unchecked. No measured shift was compared for Ag. No measured shift was compared for Ge.", "limits": "There is no silicon channel, gate metal or fixed charge, and the layer was put at the interface by hand. The potentials have no explicit long-range electrostatics. PET-MAD's energies favour large dipoles more than r²SCAN's do, so it probably exaggerates differences between layers. The slab's free faces can set its gap. The melt's height is fixed by an assumed volume for each oxide, which the added thickness mostly repeats.", "note": "This is one small glass. Its step scatters from glass to glass by 0.6 to 1.2 V, depending on the layer, so only the mean of many is a prediction. A state's shares are as the DFT code divides it among the atoms, and another division would give other shares.", "zero_of_the_shifts": "The blank only adds HfO₂ to HfO₂, which should shift nothing, yet its vacuum step lies 0.26 ± 0.05 V from that of the stack with no layer, for an unknown cause. So the zero of these shifts is unsure by about that much, and those from the blank were mostly more negative than the measured ones.", "threshold_shift_of_all_cells_V": {"mean": -0.768, "standard_error": 0.079, "cells": 123, "mean_from_the_stack_with_no_layer": -0.512}, "r2SCAN": {"vacuum_step_hafnia_less_silica_eV": 1.282, "slab_gap_eV": 1.724, "highest_filled_state_shares": {"O": 0.4, "Si": 0.0, "Hf": 0.03, "Ge": 0.0, "Ag": 0.56}, "lowest_empty_state_shares": {"O": 0.56, "Si": 0.13, "Hf": 0.0, "Ge": 0.03, "Ag": 0.28}, "threshold_shift_V": -2.827, "largest_force_left_eV_per_angstrom": 0.071, "dopants": {"Ag": {"effective_coordination_number": 2.72, "oxygen_bond_angstrom": 2.245, "share_of_its_oxygens_on_Si": 0.44, "share_of_its_oxygens_on_Hf": 0.67}, "Ge": {"effective_coordination_number": 4.14, "oxygen_bond_angstrom": 1.785, "share_of_its_oxygens_on_Si": 0.53, "share_of_its_oxygens_on_Hf": 0.41}}, "Si_O_Si_bridges": 41, "oxygens_on_one_Si": 14, "O_O_bonds": 0}, "structure_from_the_learned_potentials": {"cell_angstrom": [10.5, 10.5, 29.0], "elements": "O Si Si Si O O O Si O O O O O O O Si O O Si Si O O Si O O Si O O Si O Si O Si O Si O O O Si O O O O O Si Si O O O Si O O O O Si O O Si O O O O O Si O Si O Si Si Si O O O O O Hf O Hf O O Hf Hf Hf Hf Hf O O O Hf O O O O Hf O Hf O O O O O O O O O O O O O Hf O Hf Hf O Hf Hf O O O O Hf Hf O O O Hf O O Hf O Hf Hf Hf O O O Hf O O O O Hf O O O Ge O Ge Ag O O O O Ag Ge Ag O O O Ag O Ge", "tags": "111010100110101011000100100011101000011111101111011010101000010100111010111121111111212121222221221212221222122122211111211122211122221122122121111111111111111111", "positions_angstrom": [[9.378, 0.183, 11.908], [5.59, 8.699, 10.166], [1.458, 7.773, 13.676], [6.634, 8.382, 7.589], [0.131, 3.306, 14.599], [3.826, 2.789, 8.904], [2.185, 1.655, 13.473], [9.465, 2.589, 8.356], [0.504, 2.255, 7.893], [9.942, 8.74, 10.436], [1.891, 8.185, 9.782], [0.215, 10.23, 7.85], [5.451, 7.067, 10.288], [9.564, 5.928, 6.169], [5.943, 9.434, 11.555], [0.152, 10.073, 6.215], [0.984, 4.146, 12.225], [8.882, 2.575, 12.763], [8.408, 1.641, 5.92], [4.251, 2.934, 7.364], [5.741, 6.997, 7.591], [8.383, 6.082, 16.183], [5.97, 5.375, 7.512], [7.142, 5.053, 6.448], [7.338, 5.776, 11.425], [5.689, 0.572, 6.182], [8.088, 7.968, 7.045], [10.138, 7.206, 8.48], [8.732, 1.595, 11.474], [2.075, 6.633, 12.597], [6.099, 5.544, 10.433], [8.391, 1.663, 7.554], [3.707, 3.642, 10.369], [6.766, 9.087, 9.031], [2.854, 0.858, 6.227], [1.548, 0.157, 5.555], [4.211, 0.313, 5.512], [1.483, 0.54, 10.01], [0.367, 7.589, 9.837], [8.518, 8.084, 12.446], [4.234, 9.411, 9.587], [7.991, 9.139, 15.598], [2.642, 4.87, 10.424], [4.683, 4.481, 7.065], [9.696, 9.085, 11.989], [6.2, 0.312, 12.379], [8.286, 3.661, 15.306], [9.209, 2.197, 9.98], [3.076, 2.492, 6.302], [9.141, 2.581, 14.397], [0.404, 6.208, 10.67], [6.43, 4.784, 8.947], [2.987, 10.186, 11.905], [9.149, 4.119, 7.96], [7.938, 6.563, 12.782], [2.651, 0.53, 7.838], [4.402, 10.281, 16.192], [9.586, 7.378, 6.946], [9.504, 0.503, 5.521], [8.792, 3.213, 5.521], [6.974, 1.133, 5.331], [3.287, 2.408, 11.301], [6.045, 9.573, 6.676], [3.313, 1.205, 12.396], [5.433, 1.809, 7.218], [8.686, 4.574, 6.466], [7.091, 1.292, 11.331], [7.629, 0.172, 15.192], [1.565, 5.484, 11.526], [1.196, 0.878, 8.472], [9.013, 1.077, 14.955], [10.424, 8.464, 6.049], [8.406, 2.492, 20.074], [1.801, 10.042, 16.535], [1.5, 2.29, 19.967], [9.972, 5.48, 15.207], [10.166, 1.109, 21.854], [3.029, 3.605, 19.509], [6.05, 5.371, 19.305], [0.935, 5.207, 16.554], [5.161, 1.111, 17.525], [10.1, 3.251, 19.225], [10.085, 8.657, 19.478], [7.0, 9.067, 19.427], [6.666, 4.888, 23.242], [3.238, 2.41, 17.823], [4.917, 8.84, 23.607], [1.169, 10.016, 19.378], [4.917, 7.472, 22.136], [5.059, 4.378, 10.932], [3.161, 3.638, 21.656], [6.665, 6.356, 21.848], [10.169, 3.637, 21.659], [10.165, 4.886, 23.245], [3.163, 1.108, 21.851], [6.844, 7.44, 15.8], [4.913, 3.591, 23.607], [1.418, 8.837, 23.608], [8.418, 7.646, 20.102], [10.164, 6.356, 21.852], [3.398, 5.338, 18.467], [1.418, 3.59, 23.619], [1.415, 0.779, 23.669], [8.415, 0.783, 23.668], [3.566, 0.105, 18.708], [8.412, 6.035, 23.666], [6.672, 3.635, 21.659], [4.916, 0.781, 23.661], [4.865, 2.721, 19.972], [4.916, 2.222, 22.135], [6.673, 8.885, 21.653], [1.71, 0.9, 18.029], [1.415, 7.471, 22.134], [1.414, 6.033, 23.666], [8.416, 7.474, 22.134], [1.452, 6.268, 18.126], [7.061, 0.033, 13.662], [8.462, 4.22, 18.208], [10.451, 7.542, 17.88], [1.508, 7.516, 20.008], [10.166, 10.134, 23.239], [3.009, 8.949, 19.572], [8.712, 9.899, 18.878], [6.237, 3.08, 17.549], [3.167, 6.357, 21.852], [6.668, 10.137, 23.238], [10.168, 8.886, 21.652], [6.137, 0.276, 18.954], [6.702, 3.551, 19.515], [4.77, 7.626, 16.0], [1.415, 2.224, 22.143], [8.418, 2.226, 22.141], [3.165, 10.133, 23.238], [8.421, 3.591, 23.618], [2.937, 4.304, 14.179], [0.102, 2.071, 17.776], [3.164, 4.886, 23.243], [6.669, 1.108, 21.848], [6.616, 7.918, 17.835], [4.917, 6.034, 23.669], [8.419, 8.84, 23.609], [5.026, 6.584, 18.159], [3.165, 8.885, 21.651], [2.985, 7.88, 17.72], [1.044, 4.708, 19.322], [2.63, 9.679, 10.285], [4.824, 7.888, 19.846], [1.655, 3.329, 13.625], [4.212, 6.113, 14.381], [2.706, 8.406, 14.5], [4.872, 1.108, 12.824], [6.74, 6.838, 13.844], [0.589, 8.863, 12.798], [10.211, 9.266, 16.276], [3.292, 8.947, 16.144], [3.121, 3.719, 16.186], [0.427, 7.137, 14.716], [9.111, 5.65, 13.361], [6.672, 0.949, 16.16], [6.359, 1.523, 9.279], [6.037, 5.51, 16.544], [7.393, 4.359, 16.775]]}, "structure_after_r2SCAN": {"cell_angstrom": [10.5, 10.5, 29.0], "elements": "O Si Si Si O O O Si O O O O O O O Si O O Si Si O O Si O O Si O O Si O Si O Si O Si O O O Si O O O O O Si Si O O O Si O O O O Si O O Si O O O O O Si O Si O Si Si Si O O O O O Hf O Hf O O Hf Hf Hf Hf Hf O O O Hf O O O O Hf O Hf O O O O O O O O O O O O O Hf O Hf Hf O Hf Hf O O O O Hf Hf O O O Hf O O Hf O Hf Hf Hf O O O Hf O O O O Hf O O O Ge O Ge Ag O O O O Ag Ge Ag O O O Ag O Ge", "tags": "111010100110101011000100100011101000011111101111011010101000010100111010111121111111212121222221221212221222122122211111211122211122221122122121111111111111111111", "positions_angstrom": [[9.436, 0.096, 11.867], [5.595, 8.637, 10.161], [1.577, 7.66, 13.618], [6.634, 8.382, 7.589], [0.146, 3.134, 14.536], [3.826, 2.789, 8.904], [2.108, 1.452, 13.331], [9.465, 2.589, 8.356], [0.504, 2.255, 7.893], [10.055, 8.695, 10.426], [1.95, 8.108, 9.696], [0.215, 10.23, 7.85], [5.477, 7.011, 10.285], [9.564, 5.928, 6.169], [5.934, 9.347, 11.551], [0.152, 10.073, 6.215], [0.995, 4.009, 12.165], [8.891, 2.47, 12.713], [8.408, 1.641, 5.92], [4.251, 2.934, 7.364], [5.741, 6.997, 7.591], [8.619, 6.087, 16.076], [5.97, 5.375, 7.512], [7.142, 5.053, 6.448], [7.442, 5.717, 11.352], [5.689, 0.572, 6.182], [8.088, 7.968, 7.045], [10.138, 7.206, 8.48], [8.746, 1.486, 11.445], [2.11, 6.494, 12.538], [6.142, 5.499, 10.453], [8.391, 1.663, 7.554], [3.767, 3.572, 10.404], [6.766, 9.087, 9.031], [2.854, 0.858, 6.227], [1.548, 0.157, 5.555], [4.211, 0.313, 5.512], [1.508, 0.491, 9.994], [0.429, 7.516, 9.82], [8.639, 7.974, 12.4], [4.264, 9.35, 9.516], [8.109, 8.927, 15.511], [2.679, 4.765, 10.418], [4.683, 4.481, 7.065], [9.798, 9.006, 11.985], [6.225, 0.194, 12.407], [8.236, 3.445, 15.19], [9.212, 2.142, 9.957], [3.076, 2.492, 6.302], [9.167, 2.408, 14.342], [0.458, 6.107, 10.595], [6.43, 4.784, 8.947], [3.079, 10.062, 11.832], [9.149, 4.119, 7.96], [8.064, 6.449, 12.742], [2.651, 0.53, 7.838], [4.587, 9.907, 16.138], [9.586, 7.378, 6.946], [9.504, 0.503, 5.521], [8.792, 3.213, 5.521], [6.974, 1.133, 5.331], [3.415, 2.281, 11.279], [6.045, 9.573, 6.676], [3.357, 1.073, 12.374], [5.433, 1.809, 7.218], [8.686, 4.574, 6.466], [7.106, 1.16, 11.321], [7.745, -0.038, 15.16], [1.578, 5.361, 11.496], [1.196, 0.878, 8.472], [9.1, 0.895, 14.871], [10.424, 8.464, 6.049], [8.523, 2.077, 19.969], [1.956, 9.668, 16.474], [1.605, 1.868, 19.868], [10.101, 5.382, 15.137], [10.29, 0.655, 21.764], [3.137, 3.192, 19.422], [6.228, 4.968, 19.211], [1.184, 4.954, 16.319], [5.252, 0.719, 17.529], [10.221, 2.804, 19.12], [10.218, 8.198, 19.398], [7.149, 8.676, 19.37], [6.79, 4.434, 23.153], [3.327, 2.001, 17.732], [5.041, 8.386, 23.518], [1.298, 9.574, 19.316], [5.041, 7.018, 22.047], [5.116, 4.319, 10.946], [3.286, 3.184, 21.567], [6.79, 5.902, 21.758], [10.293, 3.184, 21.57], [10.289, 4.433, 23.156], [3.288, 0.655, 21.762], [7.0, 7.196, 15.742], [5.037, 3.137, 23.518], [1.542, 8.383, 23.519], [8.543, 7.206, 20.001], [10.289, 5.903, 21.763], [3.553, 4.925, 18.406], [1.542, 3.136, 23.53], [1.539, 0.326, 23.58], [8.54, 0.329, 23.578], [3.689, -0.305, 18.659], [8.536, 5.581, 23.577], [6.797, 3.182, 21.57], [5.041, 0.327, 23.572], [4.982, 2.288, 19.866], [5.04, 1.768, 22.046], [6.797, 8.431, 21.564], [1.817, 0.479, 17.991], [1.539, 7.018, 22.044], [1.539, 5.58, 23.577], [8.54, 7.02, 22.045], [1.623, 5.876, 18.013], [7.132, -0.12, 13.635], [8.562, 3.779, 18.044], [10.612, 7.121, 17.783], [1.648, 7.063, 19.914], [10.29, 9.68, 23.15], [3.133, 8.522, 19.503], [8.865, 9.459, 18.784], [6.212, 2.718, 17.499], [3.292, 5.904, 21.762], [6.792, 9.683, 23.149], [10.292, 8.432, 21.563], [6.289, -0.11, 18.908], [6.815, 3.137, 19.473], [4.855, 7.238, 15.922], [1.539, 1.771, 22.054], [8.542, 1.772, 22.051], [3.289, 9.679, 23.149], [8.545, 3.138, 23.528], [3.088, 3.921, 13.996], [0.211, 1.638, 17.664], [3.289, 4.432, 23.154], [6.794, 0.654, 21.759], [6.678, 7.609, 17.756], [5.042, 5.58, 23.58], [8.543, 8.386, 23.52], [5.176, 6.183, 18.102], [3.289, 8.431, 21.562], [3.114, 7.5, 17.644], [1.158, 4.262, 19.121], [2.654, 9.609, 10.226], [4.94, 7.437, 19.779], [1.64, 3.137, 13.551], [4.019, 5.685, 14.732], [2.879, 8.22, 14.381], [4.896, 0.978, 12.876], [6.862, 6.692, 13.774], [0.71, 8.779, 12.757], [10.316, 8.95, 16.247], [3.447, 8.598, 16.081], [3.19, 3.291, 16.065], [0.542, 7.046, 14.658], [9.252, 5.518, 13.271], [6.8, 0.706, 16.157], [6.247, 1.327, 9.322], [6.27, 5.194, 16.459], [7.381, 3.857, 16.729]]}, "run_times": ["melt and quench of 2 cells with the learned potential PET-MAD, 64 runs (162 atoms): 2,078 to 6,622 s each on 4 vCPUs (AMD EPYC, Intel Xeon).", "r²SCAN relaxation, 127 runs (162 atoms): 109 to 910 s each on 16 vCPUs (AMD EPYC, Intel Xeon).", "HSE06 single point, 3 runs (162 atoms): 580 to 706 s each on 16 vCPUs (AMD EPYC)."]}